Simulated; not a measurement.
{"formula": "Hg2PBrCl", "space_group": "C2/m", "property": "point defect", "of": {"defect": "S on Cl's site"}, "method": {"name": "DD-RSH-CAM supercell at one k-point, with the atoms held where r²SCAN+rVV10 left them after a search in PBEsol, and corrected for its size", "program": "VASP 6.6.1, with our DFT code for the band gap and the permittivities, and pydefect 0.10.1 for the correction", "known_error": "Four deep acceptors' levels were 0.4 to 1.2 eV deeper than measured."}, "notes": ["Charges from +3 to −1 were calculated, in a supercell of 50 atoms whose images lie 11.2 Å apart. There, at one mean-value k-point, away from Γ, VASP relaxed 17 defect structures with PBEsol, and then, with r²SCAN+rVV10, the best at each charge that the defect held. A relaxation stops, often at its first step in the second functional, once it is predicted to gain under 4 meV more in the first or 8 meV in the second, and that gain is counted. One that runs out of steps may have up to 50 meV left. The size correction (after Kumagai and Oba) uses a static permittivity of 17 to 27 by axis.", "VASP then ran DD-RSH-CAM on six of the defect's structures and on the perfect cell, with the atoms held. Those are the states that were stable in r²SCAN or might become so, and the hybrid hasn't tested any other charge. The valence-band top is the perfect cell's highest level, moved by r²SCAN's step from its k-point to the true top, and the gap of 2.5 eV is DD-RSH-CAM's by our DFT code. These values leave out spin–orbit coupling, which narrows the ground state's gap by 0.04 eV. DD-RSH-CAM's share of exact exchange falls from 100% at short range to 14% at long range, which is the inverse of the crystal's electronic permittivity, and is half way between at 0.4 Å.", "Only the nearest neighbours are listed, so longer bonds may be left out.", "The remaining notes are on the crystal's structure and ground state.", "The gap in r²SCAN+rVV10 is typically 20 to 30% too narrow, by our tests."], "caution": "Some of these results are doubtful; see the notes after them.", "structure": {"cell": {"a": 8.857, "b": 8.064, "c": 7.735, "beta": 117.53}, "sites": [["Hg", "4e", 0.25, 0.25, 0], ["Hg", "4i", 0.2227, 0, 0.4266], ["P", "4i", 0.139, 0, 0.081], ["Br", "4h", 0, 0.2293, 0.5], ["Cl", "4i", 0.391, 0, 0.7826]], "relaxed_in": "r²SCAN+rVV10", "starting_structure": "a calculated one, made by putting other elements into a structure from the Materials Project or the Crystallography Open Database and relaxing it with the learned potential PET-OMat"}, "values": {"host_band_gap_eV": 2.53, "stable_charges": [3, 1, -1], "transition_levels": [{"charges": "+3/+1", "above_valence_band_eV": 0.45, "below_conduction_band_eV": 2.07}, {"charges": "+1/-1", "above_valence_band_eV": 1.15, "below_conduction_band_eV": 1.38}]}, "ground_state": {"method": "r²SCAN+rVV10", "program": "our DFT code", "energy_above_hull_meV_per_atom": 0, "magnetic_order": "none"}, "notes_on_the_results": {"notes": ["As the Fermi level rises through the gap, the defect's charge goes from +3 to +1, then −1. (+3/+1) lies 0.45 eV above the valence-band top and 2.07 eV below the conduction-band bottom. It takes more than one electron at once (negative U), and there the charge +2 lies 0.16 eV higher. (+1/−1) lies 1.15 eV above the valence-band top and 1.38 eV below the conduction-band bottom. It takes more than one electron at once (negative U), and there the charge 0 lies 0.32 eV higher.", "Counting from the valence-band top, the study from r²SCAN+rVV10's energies, in HSE06's gap of 2.1 eV, has (+3/+1) at 0.20 eV; (+1/−1) at 0.75 eV. That puts (+3/+1) 1.93 eV and (+1/−1) 1.39 eV below HSE06's conduction-band bottom.", "At a charge of −1, it has 2 Hg at 2.40 to 2.78 Å, where Cl had 1 Hg at 2.45 Å. At a charge of +1, it has 1 Cl at 2.16 Å and 1 Hg at 2.50 Å, where Cl had 1 Hg at 2.45 Å, and lies 1.0 Å off the site, and one Cl atom has moved 1.4 Å towards the defect's site. At a charge of +3, it has 2 Br at 2.23 to 2.60 Å and 1 Cl at 2.23 Å, where Cl had 1 Hg at 2.45 Å (of which 1 Hg is now 2.94 Å away), and lies 1.1 Å off the site, and one Cl atom has moved 1.5 Å towards the defect's site.", "At a charge of +1, DD-RSH-CAM leaves a force of 0.7 eV/Å, net of any in the perfect cell, on an atom, so that state might gain up to some tenths of an eV by relaxing."]}, "run_times": {"this_property": ["Our DFT code, r²SCAN DFPT permittivity and Born charges with their ground state (10 atoms, 60 k-points, further k-points of its own for the field's response): 32 s on 16 vCPUs (Intel Xeon).", "Our DFT code, RPA@r²SCAN dielectric matrix at one q-point with its ground state (10 atoms, 2 k-points, 1,022 empty bands, 150 eV screening cutoff): 19 s on 16 vCPUs (Intel Xeon).", "Our DFT code, DD-RSH-CAM single point (10 atoms, 45 k-points): 1.7 min on 16 vCPUs (Intel Xeon).", "Our DFT code, DD-RSH-CAM's screened stand-in single point with band energies (10 atoms, 45 k-points, bands at 6 k-points): 2.6 min on 16 vCPUs (Intel Xeon).", "Our DFT code, r²SCAN single point, 2 runs (10 atoms): 13 s (45 k-points) and 25 s (175 k-points) on 4 vCPUs (Intel Xeon).", "Our DFT code, r²SCAN single point with band energies (10 atoms, 45 k-points, bands at 104 k-points): 10 s on 16 vCPUs (Intel Xeon).", "Our DFT code, r²SCAN single point with band energies, 3 runs (10 atoms): from 11 s (45 k-points, bands at 11 k-points) to 18 s (45 k-points, bands at 31 k-points) on 4 vCPUs (Intel Xeon), summing to 44 s.", "Our DFT code, HSE06 single point with band energies (10 atoms, 45 k-points, bands at 6 k-points): 82 s on 16 vCPUs (Intel Xeon).", "Our DFT code, r²SCAN DFPT Γ-point phonons, permittivity and Born charges with their ground state (10 atoms, 60 k-points, further k-points of its own for the field's response): 1.7 min on 16 vCPUs (Intel Xeon).", "Our DFT code, r²SCAN DFPT Γ-point phonons with their ground state (10 atoms, 245 k-points): 94 s on 16 vCPUs (Intel Xeon).", "pydefect, finite-size charge corrections, 46 runs: 1 to 4 s each on 4 vCPUs, summing to 2.1 min.", "Its runs, timed or not, include those on the perfect crystal, and the semilocal search for the defect's structures."]}}